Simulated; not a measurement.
{"formula": "CoHf6N4", "space_group": "Cmcm", "property": "orbital make-up of the electronic states", "method": {"name": "r²SCAN, with Löwdin's projections of the states", "program": "our DFT code", "known_error": "In our tests on 61 crystals, our DFT code and VASP agreed within 0.05 eV on a centre and 1 point on a share nine times in ten, but another choice of orbitals often changes a share by 10 to 60% of itself, and typically moves a centre by 0.1 eV, or by 0.3 for an early metal's d and 0.7 for a metal's p."}, "notes": ["Our DFT code projects the states on free atoms' orbitals, made orthogonal by Löwdin's method, and our own script averages over energy, so counts and shares are approximate.", "A shell's centre is the mean energy of the middle 80% of its filled states, over all its element's atoms, and its marks are the means around their 10% and 90% points. Its count includes its share of the bonds, so a formally empty shell has one too.", "What a shell has below the lowest energy that is counted, as in the 2s bands of N, O and F, is left out, so its count can be short.", "Energies are from the Fermi level, and states are counted down to −12 eV. A shell may have gaps between its marks, so its centre is a mean and needn't be a level. Weight in a distant band can pull a mark far out, and the centre too.", "Densities of states are of both spins, and are converged to about 5%, except beside narrow peaks and in dips. Those at the Fermi level are averaged over about 0.1 eV, so beside a steep edge they take in its tail.", "The rest of the states lies in shells that aren't named, such as most elements' outer s, or in no orbital, as between the atoms. Most metals' empty p shells aren't projected on, so their neighbours' counts and shares take in part of that weight.", "These states are calculated without spin–orbit coupling, which would split Hf 5d.", "The remaining notes are on the crystal's structure and ground state.", "r²SCAN can give a metal moments that are too large, or that the real one lacks, and can choose the wrong order."], "structure": {"cell": {"a": 3.22, "b": 10.815, "c": 16.854}, "sites": [["Co", "4c", 0, 0.16, 0.25], ["Hf", "4a", 0, 0, 0], ["Hf", "4c", 0, 0.8414, 0.25], ["Hf", "8f", 0, 0.2738, 0.0824], ["Hf", "8f", 0, 0.4571, 0.6562], ["N", "8f", 0, 0.0934, 0.6194], ["N", "8f", 0, 0.3624, 0.5383]], "relaxed_in": "r²SCAN", "starting_structure": "a calculated one from the Alexandria database"}, "values": {"filled_shells": {"Co 3d": {"electrons_per_atom": 7.8, "centre_eV": -2.3, "lower_mark_eV": -3.2, "upper_mark_eV": -1.1}, "Hf 5d": {"electrons_per_atom": 2.6, "centre_eV": -3.46, "lower_mark_eV": -6.7, "upper_mark_eV": -0.6}, "N 2p": {"electrons_per_atom": 4.1, "centre_eV": -5.65, "lower_mark_eV": -7.3, "upper_mark_eV": -3.8}}, "states_at_the_fermi_level_per_eV_per_atom": 0.32, "mean_states_per_eV_per_atom_in_ranges_from_the_fermi_level": {"−1.5 to 0 eV": 0.36, "−0.3 to 0 eV": 0.38, "0 to 0.3 eV": 0.35, "0 to 1.5 eV": 0.43}, "shares_at_the_fermi_level_percent": {"Hf 5d": 68, "Co 3d": 16, "N 2p": 9, "the rest": 7}, "states_at_the_fermi_level_per_eV_per_atom_of_its_element": {"Co 3d": 0.56, "Hf 5d": 0.4, "N 2p": 0.081}}, "ground_state": {"method": "r²SCAN", "program": "our DFT code", "energy_above_hull_meV_per_atom": 1, "magnetic_order": "antiferromagnetic"}, "notes_on_the_results": {"notes": ["Within 1.5 eV of the Fermi level the density of states, per eV and atom and averaged over about 0.1 eV, is highest (0.52) at the lower end of that range. Within 1.5 eV of the Fermi level it is lowest (0.26) at −0.80 eV."]}, "run_times": {"this_property": ["Our DFT code, r²SCAN single point with density of states, 2 runs (22 atoms, 432 k-points, 1,764-point k-mesh for the density of states, spin-polarised): 8.2 to 28 min each on 16 vCPUs."]}}